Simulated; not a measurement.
{"formula": "Ti2Au8Zn", "space_group": "C2/m", "property": "Mössbauer parameters", "of": {"nucleus": "197Au"}, "method": {"name": "r²SCAN", "program": "dft", "known_error": "Those of linear gold(I) were 11 to 38% too small, and those of square-planar gold(III) up to 1.9 mm/s off, most of all where the measured one is near zero."}, "notes": ["Spin–orbit coupling is left out, which can move the gradients at and beside Au. In our tests it moved some heavy elements' by next to nothing, and Bi's in Bi₂Se₃ by over half.", "Where the asymmetry is near 1, the signs and Vzz's axis say little.", "The line was fitted to shifts from −1.47 to +2.45 mm/s, so one outside that range may be further off."], "caution": "The crystal's structure or ground state is in some doubt; see the notes after the results.", "values": {"sites": {"Au1": {"isomer_shift_mm_per_s": null, "quadrupole_splitting_mm_per_s": 1.61, "Vzz_1e21_V_per_m2": 14.9, "asymmetry": 0.33, "Vzz_axis": "towards a neighbouring Ti"}, "Au2": {"isomer_shift_mm_per_s": null, "quadrupole_splitting_mm_per_s": 1.43, "Vzz_1e21_V_per_m2": 12.8, "asymmetry": 0.55, "Vzz_axis": "at 83° to its shortest bond (to Zn)"}, "Au3": {"isomer_shift_mm_per_s": null, "quadrupole_splitting_mm_per_s": -0.92, "Vzz_1e21_V_per_m2": -8.11, "asymmetry": 0.66, "Vzz_axis": "at 24° to its shortest bond (to Au)"}, "Au4": {"isomer_shift_mm_per_s": null, "quadrupole_splitting_mm_per_s": 0.47, "Vzz_1e21_V_per_m2": 3.91, "asymmetry": 0.96, "Vzz_axis": "at 19° to its shortest bond (to Ti)"}}}, "structure": {"cell": {"a": 13.705, "b": 4.553, "c": 6.844, "beta": 118.23}, "sites": [["Ti", "4i", 0.2906, 0, 0.3441], ["Au", "4i", 0.1157, 0, 0.4314], ["Au", "4i", 0.167, 0, 0.894], ["Au", "4i", 0.3447, 0, 0.8029], ["Au", "4i", 0.4737, 0, 0.2777], ["Zn", "2a", 0, 0, 0]], "relaxed_in": "r²SCAN", "starting_structure": "a calculated one from the Alexandria database"}, "ground_state": {"method": "r²SCAN", "program": "dft", "energy_above_hull_meV_per_atom": 59, "magnetic_order": "none"}, "notes_on_the_results": {"notes": ["The parameters are for atoms at rest. Velocities are for the γ ray of 77.3 keV. The splitting has the sign of eQVzz, for the ground level's tabulated quadrupole moment Q of +547 mb (Stone, IAEA, INDC(NDS)-0833, 2021). A site's number counts its element's sites in the structure's order.", "At Au1 the isomer shift comes out as +3.66 mm/s.", "At Au2 the isomer shift comes out as +2.16 mm/s.", "At Au3 the isomer shift comes out as +2.03 mm/s.", "At Au4 the isomer shift comes out as +1.73 mm/s.", "By Löwdin's projections in the DFT code, Au1's d orbitals hold 9.64 electrons, and dxy + dx²−y² − (dxz + dyz)/2 − dz² is −0.03, with z along the axis of Vzz; Au2's d orbitals hold 9.69 electrons, and dxy + dx²−y² − (dxz + dyz)/2 − dz² is +0.03, with z along the axis of Vzz; Au3's d orbitals hold 9.69 electrons, and dxy + dx²−y² − (dxz + dyz)/2 − dz² is 0.00, with z along the axis of Vzz. These counts move charge from anions to cations, so they compare only between sites with like neighbours, and to about 0.03 electron. A positive imbalance makes Vzz more positive, but uneven p orbitals, which aren't counted, often outweigh it.", "The isomer shift is against a source in Pt, from the density at the nucleus by a straight line that is fitted to the measured shifts of 12 sites. It misses those by nearly a fifth of their range, so the shift isn't given as a value.", "The remaining notes are on the crystal's structure and ground state.", "Started from a learned potential's guess instead, DFT relaxes the crystal into another form, with space group C2/m and 16.93 Å³ per atom, which is 9 meV per atom lower, and which the energy above the hull doesn't count."]}, "run_times": {"this_property": ["r²SCAN single point with electric field gradients (11 atoms, 1,080 k-points): 38 s on 16 vCPUs (Intel Xeon).", "r²SCAN single point with electric field gradients on a coarser k-mesh as a check (11 atoms, 480 k-points): 75 s on 4 vCPUs (Intel Xeon).", "r²SCAN single point (11 atoms, 480 k-points): 33 s on 16 vCPUs (Intel Xeon).", "Together these used 24 vCPU-minutes."]}}